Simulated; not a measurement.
{"formula": "FeRu2O6", "space_group": "P4_2/mnm", "property": "magnetocrystalline anisotropy and orbital moments", "method": {"name": "r²SCAN with spin–orbit coupling, by second variation with a local stand-in for r²SCAN's exchange–correlation kernel in the spins' response", "program": "dft", "known_error": "On 20 ferromagnetic metals in our tests, given their measured structures and orders, it had the measured easy direction for 15 and the anisotropy constant within a factor of two for 10, but another order can reverse its sign."}, "notes": ["These values belong to the calculated collinear order, which may well not be the real one, and another order would have others.", "The finest k-mesh has 1,728 points, with 111 empty bands and a smearing of 0.1 eV.", "An element's sites are numbered as they come in the structure.", "The remaining notes are on the crystal's structure and ground state.", "r²SCAN+U can choose the wrong magnetic order, or give one to a crystal that really has none."], "caution": "The crystal's structure or ground state is in some doubt; see the notes after the results.", "structure": {"cell": {"a": 4.544, "c": 9.163}, "sites": [["Fe", "2a", 0, 0, 0], ["Ru", "4e", 0, 0, 0.3309], ["O", "4f", 0.3111, 0.3111, 0], ["O", "8j", 0.3001, 0.3001, 0.3307]], "relaxed_in": "r²SCAN+U (U = 2.5 eV on Fe)", "starting_structure": "a guess, made by putting other elements into another crystal's structure, and relaxing or resizing it with learned potentials"}, "values": {"anisotropy_constant_MJ_per_m3": null}, "ground_state": {"method": "r²SCAN+U", "program": "dft", "energy_above_hull_meV_per_atom": 0, "magnetic_order": "antiferromagnetic"}, "notes_on_the_results": {"notes": ["None of the figures below is given as a value, since it is an oxide or a halide that comes out as a metal, which is often false and then spoils the anisotropy.", "Spin–orbit coupling is added to the collinear state by second variation. In r²SCAN the spin moments within atomic spheres are Fe ±3.71, Ru ±1.05, O1 ±0.06, O2 ±0.07 μB. This calculation leaves out the U, so its moments and gap differ from the ground state's. The magnetic atoms are taken to be those of Fe and Ru.", "The easy axis comes out as c. Spins at right angles to it, along a, cost 0.145 meV per magnetic atom more, so K = 0.74 MJ/m³, to within about 0.05 from the k-points and their smearing.", "Orbital moments within atomic spheres, in second variation, with the spins along c and then along a, and positive where parallel to the atom's spin: Fe 0.025 and 0.015; Ru 0.007 and 0.001; O1 0.002 and 0.005; O2 −0.002 and 0.002 μB.", "In the calculated order, spins are parallel out to 3.10 Å, and opposed in all of the Ru–Ru pairs at 3.54 Å and in all of the Fe–Ru pairs at 3.57 Å. The real crystal's pattern can be another.", "The remaining notes are on the crystal's structure and ground state.", "The crystal comes out as a metal with its U, which suits insulators: a U favours moments, and an order of charges or orbitals that would open a gap can be missed.", "The ground state leaves out spin–orbit coupling, which is strong on Ru, and can change or remove the moments, and with them the order and any gap."]}, "run_times": {"this_property": ["r²SCAN single point with force-theorem magnetic anisotropy, 2 runs (18 atoms, 216 k-points, spin-polarised): 56 s and 2.3 min (1,728-point k-mesh for the non-self-consistent bands) on 16 vCPUs (AMD EPYC).", "pymatgen, Ewald sums of magnetic dipoles: 1 s on 4 vCPUs (AMD EPYC).", "Together these used 52 vCPU-minutes."]}}